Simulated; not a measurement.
{"material": "monolayer Bi₂Se₃ on Cu(100)", "family": "contacts to monolayer semiconductors", "design": {"channel": "Bi2Se3", "contact": "Cu", "face": "(100)"}, "system": "monolayer Bi₂Se₃ on Cu(100)", "channel": "Bi₂Se₃", "contact": "Cu", "contact_structure": "fcc", "contact_face": "(100)", "method": "One unstrained sheet on a slab of the contact, relaxed in r²SCAN+rVV10 by our DFT code, with 0.1 eV of Gaussian smearing, from a structure that the learned potential PET-MAD had chosen and relaxed. The Fermi level and the electrostatic potential are from r²SCAN+rVV10 single points in our DFT code. The work of separation is from r²SCAN+rVV10 single points on the whole and its two parts, in our DFT code. The free sheet's HSE06 band edges, from our DFT code, with spin–orbit shifts from HSE06 runs with and without the coupling in our DFT code, are placed by the electrostatic potential at the sheet's innermost atoms. The values are the cells' weighted mean. The sheet can shift the work function even of this contact's underside, so that is taken from a single point on each bare slab, with the contact's atoms left in place, in r²SCAN+rVV10 in our DFT code. The change in the vacuum level is counted from that bare underside too, so it includes any change that the sheet makes by moving the contact's top atoms. The check against measurements used spin–orbit shifts from r²SCAN+rVV10 in VASP, and wasn't repeated with the shifts that are used here.", "check_against_measurements": {"summary": "Against published spectra of 18 monolayers on clean conductors (such as those of Bruix et al.), hole barriers were 0.20 eV off (root mean square, and 0.64 at worst), and the change from one channel to another 0.13 eV off, while three monolayer transistors' electron barriers (Xing et al. and Liu et al.) were 0.16 to 0.63 eV under the calculated ones. The change from one contact to another is much less sure: in those spectra it was 0.23 eV off, no better than predicting no change (0.20), and in devices, mostly of thicker flakes that were calculated as one sheet, it was 0.34 eV off against 0.42, a gain that rests on one laboratory's series, with only 5 of 14 large calculated changes measured at half their size or more. One more measured contact gave no result, as its relaxation didn't settle. A later comparison, with one spectrum each of MoSSe, WSSe, PtTe₂, phosphorene, arsenene and PbI₂ (such as that of Sakano et al.), was worse: their hole barriers were 0.38 eV off (0.73 for phosphorene), and a change of channel 0.41 eV, against 0.73 for predicting none. Beyond those, only the dichalcogenides of Mo and W, PtSe₂, InSe and GaSe were compared. The other properties, the metallic compounds and most of the other contacts weren't.", "properties": {"electron barrier": {"bar": "missed, with an error of 0.23 eV in a change of contact in spectra, against 0.20 for predicting no change, though it met the bar in devices and, over all the spectra, for a change of channel", "least_change_taken_as_resolved": "0.45 eV"}, "hole barrier": {"bar": "missed, with an error of 0.23 eV in a change of contact in spectra, against 0.20 for predicting no change, though it met the bar in devices and, over all the spectra, for a change of channel", "least_change_taken_as_resolved": "0.45 eV"}}, "failed": {"a barrier's change between two contacts, against spectra": "an error in a change of 0.23 eV, against a bar of 0.40 and 0.20 for predicting no change, though it beat that against devices"}}, "limits": "This is an ideal, clean and static contact to an undoped sheet, unlike a metal that is evaporated straight onto one. The free sheet's edges are moved rigidly, which leaves out the contact's screening of the gap and the mixing of their states. Barriers read from transistors can be far lower. Only pure Fe, Co and Ni have spin, and no charge density wave is looked for, though a contact's free top layer can relax into one. A thin slab's work function and the change in its vacuum level swing with its thickness, and the sheet can settle differently on each slab. Here the two slabs' changes are 0.06 eV apart (1.4% of the work function).", "caution": "Some of these results are doubtful; see the notes after them.", "definitions": "The electron barrier is the sheet's conduction edge less the Fermi level, and the hole barrier the Fermi level less its valence edge. The spacing is between the two facing planes of atoms. The work of separation parts the two without letting either relax.", "free_sheet": {"structure": "quintuple layer", "lattice_A": [4.129, 4.129], "ionisation_energy_eV": 6.283, "electron_affinity_eV": 5.511}, "values": {"electron_barrier_eV": -0.793, "hole_barrier_eV": 1.565, "work_function_of_slab_underside_eV": 4.555, "vacuum_level_change_on_adding_sheet_eV": 0.26, "rigid_work_of_separation_J_per_m2": 1.781, "spacing_between_outer_planes_A": 2.055}, "cells": [{"contact_thickness": "5 planes", "contact_strains": [0.0147, 0.0043], "area_A2": 103.38, "weight": 0.5, "values": {"electron_barrier_eV": -0.868, "hole_barrier_eV": 1.639, "work_function_of_slab_underside_eV": 4.518, "vacuum_level_change_on_adding_sheet_eV": 0.229, "rigid_work_of_separation_J_per_m2": 1.482, "spacing_between_outer_planes_A": 2.112}, "largest_force_eV_per_A": 0.015, "structure_from_learned_potential": {"cell_A": [[0.0, 7.152, 0.0], [-14.453, -3.576, 0.0], [0.0, 0.0, 30.396]], "symbols": ["Bi", "Bi", "Se", "Se", "Se", "Bi", "Bi", "Se", "Se", "Se", "Bi", "Bi", "Se", "Se", "Se", "Bi", "Bi", "Se", "Se", "Se", "Bi", "Bi", "Se", "Se", "Se", "Bi", "Bi", "Se", "Se", "Se", "Bi", "Bi", "Se", "Se", "Se", "Cu", "Cu", "Cu", "Cu", "Cu", "Cu", "Cu", "Cu", "Cu", "Cu", "Cu", "Cu", "Cu", "Cu", "Cu", "Cu", "Cu", "Cu", "Cu", "Cu", "Cu", "Cu", "Cu", "Cu", "Cu", "Cu", "Cu", "Cu", "Cu", "Cu", "Cu", "Cu", "Cu", "Cu", "Cu", "Cu", "Cu", "Cu", "Cu", "Cu", "Cu", "Cu", "Cu", "Cu", "Cu", "Cu", "Cu", "Cu", "Cu", "Cu", "Cu", "Cu", "Cu", "Cu", "Cu", "Cu", "Cu", "Cu", "Cu", "Cu", "Cu", "Cu", "Cu", "Cu", "Cu", "Cu", "Cu", "Cu", "Cu", "Cu", "Cu", "Cu", "Cu", "Cu", "Cu", "Cu", "Cu", "Cu", "Cu", "Cu"], "positions_A": [[-22.983, 1.049, 21.762], [-20.796, 2.198, 17.944], [-22.86, 3.443, 19.711], [-22.843, 1.05, 16.223], [-20.983, 2.244, 23.341], [-18.863, 1.004, 21.87], [-16.428, 1.724, 17.772], [-18.817, 3.363, 19.846], [-18.759, 0.924, 16.194], [-16.771, 2.111, 23.396], [-20.854, 4.581, 21.714], [-18.81, 5.654, 17.853], [-20.936, 6.996, 19.76], [-20.899, 4.572, 16.18], [-18.84, 5.737, 23.382], [-14.721, 1.024, 21.762], [-12.684, 2.424, 17.883], [-14.715, 3.292, 19.837], [-14.472, 1.784, 15.584], [-12.607, 2.245, 23.253], [-16.771, 4.538, 21.86], [-14.97, 6.074, 17.906], [-16.91, 6.879, 19.959], [-16.859, 4.516, 16.214], [-14.673, 5.698, 23.36], [-10.574, 1.062, 21.731], [-8.484, 2.255, 17.862], [-10.57, 3.534, 19.597], [-10.575, 1.279, 16.054], [-8.549, 2.267, 23.278], [-12.715, 4.63, 21.708], [-10.58, 5.965, 17.816], [-12.645, 7.048, 19.66], [-12.677, 4.878, 16.343], [-10.611, 5.883, 23.258], [0.006, 0.052, 14.014], [0.012, 3.514, 14.017], [-1.809, 1.818, 14.043], [-3.602, 0.04, 14.047], [-1.861, 5.348, 13.982], [-3.628, 3.557, 14.023], [-5.451, 1.795, 14.024], [-7.221, -0.011, 14.024], [-9.038, -1.774, 14.014], [-5.389, 5.364, 14.035], [-7.252, 3.602, 14.047], [-9.047, 1.774, 14.03], [-10.834, -0.038, 14.006], [-12.626, -1.795, 14.012], [-10.829, 3.592, 14.023], [-12.581, 1.774, 14.003], [-12.646, 3.576, 12.272], [-12.646, 0.0, 12.272], [0.0, 1.788, 12.272], [-1.807, 0.0, 12.272], [0.0, 5.364, 12.272], [-1.807, 3.576, 12.272], [-3.613, 1.788, 12.272], [-5.42, 0.0, 12.272], [-7.227, -1.788, 12.272], [-3.613, 5.364, 12.272], [-5.42, 3.576, 12.272], [-7.227, 1.788, 12.272], [-9.033, 0.0, 12.272], [-10.84, -1.788, 12.272], [-9.033, 3.576, 12.272], [-10.84, 1.788, 12.272], [-10.84, 3.576, 10.498], [-10.84, 0.0, 10.498], [-12.646, -1.788, 10.498], [-14.453, 3.576, 10.498], [-12.646, 1.788, 10.498], [-14.453, 0.0, 10.498], [-1.807, 1.788, 10.498], [-3.613, 0.0, 10.498], [-5.42, 5.364, 10.498], [-1.807, 5.364, 10.498], [-3.613, 3.576, 10.498], [-5.42, 1.788, 10.498], [-7.227, 0.0, 10.498], [-9.033, -1.788, 10.498], [-7.227, 3.576, 10.498], [-9.033, 1.788, 10.498], [-9.033, 3.576, 8.714], [-9.033, 0.0, 8.714], [-10.84, -1.788, 8.714], [-12.646, 3.576, 8.714], [-10.84, 1.788, 8.714], [-12.646, 0.0, 8.714], [-14.453, -1.788, 8.714], [-1.807, 0.0, 8.714], [-3.613, 5.364, 8.714], [-14.453, 1.788, 8.714], [-1.807, 3.576, 8.714], [-3.613, 1.788, 8.714], [-5.42, 0.0, 8.714], [-7.227, 5.364, 8.714], [-5.42, 3.576, 8.714], [-7.227, 1.788, 8.714], [-7.227, 3.576, 7.0], [-7.227, 0.0, 7.0], [-9.033, -1.788, 7.0], [-10.84, 3.576, 7.0], [-9.033, 1.788, 7.0], [-10.84, 0.0, 7.0], [-12.646, -1.788, 7.0], [0.0, 0.0, 7.0], [-1.807, 5.364, 7.0], [-12.646, 1.788, 7.0], [0.0, 3.576, 7.0], [-1.807, 1.788, 7.0], [-3.613, 0.0, 7.0], [-5.42, 5.364, 7.0], [-3.613, 3.576, 7.0], [-5.42, 1.788, 7.0]]}, "structure_after_dft": {"cell_A": [[0.0, 7.152, 0.0], [-14.453, -3.576, 0.0], [0.0, 0.0, 30.396]], "symbols": ["Bi", "Bi", "Se", "Se", "Se", "Bi", "Bi", "Se", "Se", "Se", "Bi", "Bi", "Se", "Se", "Se", "Bi", "Bi", "Se", "Se", "Se", "Bi", "Bi", "Se", "Se", "Se", "Bi", "Bi", "Se", "Se", "Se", "Bi", "Bi", "Se", "Se", "Se", "Cu", "Cu", "Cu", "Cu", "Cu", "Cu", "Cu", "Cu", "Cu", "Cu", "Cu", "Cu", "Cu", "Cu", "Cu", "Cu", "Cu", "Cu", "Cu", "Cu", "Cu", "Cu", "Cu", "Cu", "Cu", "Cu", "Cu", "Cu", "Cu", "Cu", "Cu", "Cu", "Cu", "Cu", "Cu", "Cu", "Cu", "Cu", "Cu", "Cu", "Cu", "Cu", "Cu", "Cu", "Cu", "Cu", "Cu", "Cu", "Cu", "Cu", "Cu", "Cu", "Cu", "Cu", "Cu", "Cu", "Cu", "Cu", "Cu", "Cu", "Cu", "Cu", "Cu", "Cu", "Cu", "Cu", "Cu", "Cu", "Cu", "Cu", "Cu", "Cu", "Cu", "Cu", "Cu", "Cu", "Cu", "Cu", "Cu", "Cu"], "positions_A": [[-22.954, 1.07, 21.737], [-20.78, 2.253, 17.949], [-22.852, 3.479, 19.725], [-22.857, 1.114, 16.241], [-20.955, 2.271, 23.341], [-18.835, 1.032, 21.885], [-16.458, 1.777, 17.793], [-18.776, 3.387, 19.87], [-18.732, 0.951, 16.184], [-16.758, 2.121, 23.439], [-20.822, 4.605, 21.72], [-18.794, 5.715, 17.867], [-20.888, 7.032, 19.786], [-20.891, 4.618, 16.178], [-18.838, 5.764, 23.394], [-14.702, 1.06, 21.786], [-12.673, 2.45, 17.88], [-14.733, 3.343, 19.868], [-14.47, 1.737, 15.621], [-12.575, 2.277, 23.279], [-16.747, 4.563, 21.88], [-14.984, 6.053, 17.919], [-16.852, 6.895, 20.031], [-16.82, 4.561, 16.209], [-14.642, 5.745, 23.361], [-10.569, 1.094, 21.706], [-8.476, 2.312, 17.874], [-10.562, 3.564, 19.645], [-10.564, 1.298, 16.062], [-8.529, 2.281, 23.25], [-12.68, 4.65, 21.708], [-10.575, 6.022, 17.838], [-12.675, 7.079, 19.7], [-12.688, 4.922, 16.349], [-10.583, 5.898, 23.237], [-0.006, 0.024, 14.017], [0.017, 3.515, 14.006], [-1.815, 1.815, 14.022], [-3.618, 0.028, 14.018], [-1.864, 5.352, 13.981], [-3.625, 3.562, 14.009], [-5.443, 1.796, 14.009], [-7.231, -0.012, 14.012], [-9.041, -1.776, 14.004], [-5.409, 5.369, 14.019], [-7.239, 3.596, 14.023], [-9.034, 1.777, 14.014], [-10.84, -0.034, 14.003], [-12.625, -1.807, 14.009], [-10.821, 3.585, 13.988], [-12.59, 1.786, 13.998], [-12.646, 3.576, 12.262], [-12.646, 0.0, 12.262], [0.0, 1.788, 12.262], [-1.807, 0.0, 12.262], [0.0, 5.364, 12.262], [-1.807, 3.576, 12.262], [-3.613, 1.788, 12.262], [-5.42, 0.0, 12.262], [-7.227, -1.788, 12.262], [-3.613, 5.364, 12.262], [-5.42, 3.576, 12.262], [-7.227, 1.788, 12.262], [-9.033, 0.0, 12.262], [-10.84, -1.788, 12.262], [-9.033, 3.576, 12.262], [-10.84, 1.788, 12.262], [-10.84, 3.576, 10.486], [-10.84, 0.0, 10.486], [-12.646, -1.788, 10.486], [-14.453, 3.576, 10.486], [-12.646, 1.788, 10.486], [-14.453, 0.0, 10.486], [-1.807, 1.788, 10.486], [-3.613, 0.0, 10.486], [-5.42, 5.364, 10.486], [-1.807, 5.364, 10.486], [-3.613, 3.576, 10.486], [-5.42, 1.788, 10.486], [-7.227, 0.0, 10.486], [-9.033, -1.788, 10.486], [-7.227, 3.576, 10.486], [-9.033, 1.788, 10.486], [-9.033, 3.576, 8.716], [-9.033, 0.0, 8.716], [-10.84, -1.788, 8.716], [-12.646, 3.576, 8.716], [-10.84, 1.788, 8.716], [-12.646, 0.0, 8.716], [-14.453, -1.788, 8.716], [-1.807, 0.0, 8.716], [-3.613, 5.364, 8.716], [-14.453, 1.788, 8.716], [-1.807, 3.576, 8.716], [-3.613, 1.788, 8.716], [-5.42, 0.0, 8.716], [-7.227, 5.364, 8.716], [-5.42, 3.576, 8.716], [-7.227, 1.788, 8.716], [-7.227, 3.576, 7.006], [-7.227, 0.0, 7.006], [-9.033, -1.788, 7.006], [-10.84, 3.576, 7.006], [-9.033, 1.788, 7.006], [-10.84, 0.0, 7.006], [-12.646, -1.788, 7.006], [0.0, 0.0, 7.006], [-1.807, 5.364, 7.006], [-12.646, 1.788, 7.006], [0.0, 3.576, 7.006], [-1.807, 1.788, 7.006], [-3.613, 0.0, 7.006], [-5.42, 5.364, 7.006], [-3.613, 3.576, 7.006], [-5.42, 1.788, 7.006]]}}, {"contact_thickness": "6 planes", "contact_strains": [0.0147, 0.0043], "area_A2": 103.38, "weight": 0.5, "values": {"electron_barrier_eV": -0.719, "hole_barrier_eV": 1.491, "work_function_of_slab_underside_eV": 4.592, "vacuum_level_change_on_adding_sheet_eV": 0.292, "rigid_work_of_separation_J_per_m2": 2.079, "spacing_between_outer_planes_A": 1.998}, "largest_force_eV_per_A": 0.023, "structure_from_learned_potential": {"cell_A": [[0.0, 7.152, 0.0], [-14.453, -3.576, 0.0], [0.0, 0.0, 32.169]], "symbols": ["Bi", "Bi", "Se", "Se", "Se", "Bi", "Bi", "Se", "Se", "Se", "Bi", "Bi", "Se", "Se", "Se", "Bi", "Bi", "Se", "Se", "Se", "Bi", "Bi", "Se", "Se", "Se", "Bi", "Bi", "Se", "Se", "Se", "Bi", "Bi", "Se", "Se", "Se", "Cu", "Cu", "Cu", "Cu", "Cu", "Cu", "Cu", "Cu", "Cu", "Cu", "Cu", "Cu", "Cu", "Cu", "Cu", "Cu", "Cu", "Cu", "Cu", "Cu", "Cu", "Cu", "Cu", "Cu", "Cu", "Cu", "Cu", "Cu", "Cu", "Cu", "Cu", "Cu", "Cu", "Cu", "Cu", "Cu", "Cu", "Cu", "Cu", "Cu", "Cu", "Cu", "Cu", "Cu", "Cu", "Cu", "Cu", "Cu", "Cu", "Cu", "Cu", "Cu", "Cu", "Cu", "Cu", "Cu", "Cu", "Cu", "Cu", "Cu", "Cu", "Cu", "Cu", "Cu", "Cu", "Cu", "Cu", "Cu", "Cu", "Cu", "Cu", "Cu", "Cu", "Cu", "Cu", "Cu", "Cu", "Cu", "Cu", "Cu", "Cu", "Cu", "Cu", "Cu", "Cu", "Cu", "Cu", "Cu", "Cu", "Cu", "Cu", "Cu", "Cu", "Cu", "Cu", "Cu"], "positions_A": [[-22.984, 1.052, 23.535], [-20.796, 2.2, 19.714], [-22.86, 3.447, 21.484], [-22.848, 1.056, 18.0], [-20.982, 2.247, 25.112], [-18.862, 1.006, 23.642], [-16.428, 1.726, 19.544], [-18.817, 3.366, 21.618], [-18.758, 0.926, 17.968], [-16.774, 2.114, 25.169], [-20.854, 4.584, 23.486], [-18.811, 5.656, 19.626], [-20.938, 6.999, 21.532], [-20.901, 4.576, 17.953], [-18.84, 5.74, 25.155], [-14.722, 1.027, 23.533], [-12.682, 2.423, 19.654], [-14.718, 3.292, 21.61], [-14.471, 1.785, 17.356], [-12.609, 2.247, 25.026], [-16.772, 4.539, 23.631], [-14.971, 6.072, 19.679], [-16.911, 6.882, 21.732], [-16.859, 4.517, 17.988], [-14.675, 5.7, 25.132], [-10.576, 1.064, 23.503], [-8.487, 2.258, 19.637], [-10.57, 3.534, 21.372], [-10.576, 1.276, 17.829], [-8.549, 2.269, 25.048], [-12.716, 4.632, 23.482], [-10.58, 5.968, 19.591], [-12.649, 7.05, 21.435], [-12.675, 4.878, 18.117], [-10.613, 5.884, 25.03], [0.005, 0.053, 15.786], [0.011, 3.513, 15.79], [-1.81, 1.818, 15.814], [-3.603, 0.04, 15.818], [-1.863, 5.346, 15.754], [-3.63, 3.556, 15.795], [-5.452, 1.795, 15.796], [-7.22, -0.012, 15.796], [-9.037, -1.774, 15.786], [-5.39, 5.364, 15.806], [-7.252, 3.602, 15.819], [-9.046, 1.773, 15.802], [-10.833, -0.038, 15.778], [-12.626, -1.796, 15.784], [-10.828, 3.591, 15.794], [-12.582, 1.773, 15.774], [-12.646, 3.576, 14.04], [-12.646, 0.0, 14.04], [0.0, 1.788, 14.04], [-1.807, 0.0, 14.04], [0.0, 5.364, 14.04], [-1.807, 3.576, 14.04], [-3.613, 1.788, 14.04], [-5.42, 0.0, 14.04], [-7.227, -1.788, 14.04], [-3.613, 5.364, 14.04], [-5.42, 3.576, 14.04], [-7.227, 1.788, 14.04], [-9.033, 0.0, 14.04], [-10.84, -1.788, 14.04], [-9.033, 3.576, 14.04], [-10.84, 1.788, 14.04], [-10.84, 3.576, 12.269], [-10.84, 0.0, 12.269], [-12.646, -1.788, 12.269], [-14.453, 3.576, 12.269], [-12.646, 1.788, 12.269], [-14.453, 0.0, 12.269], [-1.807, 1.788, 12.269], [-3.613, 0.0, 12.269], [-5.42, 5.364, 12.269], [-1.807, 5.364, 12.269], [-3.613, 3.576, 12.269], [-5.42, 1.788, 12.269], [-7.227, 0.0, 12.269], [-9.033, -1.788, 12.269], [-7.227, 3.576, 12.269], [-9.033, 1.788, 12.269], [-9.033, 3.576, 10.5], [-9.033, 0.0, 10.5], [-10.84, -1.788, 10.5], [-12.646, 3.576, 10.5], [-10.84, 1.788, 10.5], [-12.646, 0.0, 10.5], [-14.453, -1.788, 10.5], [-1.807, 0.0, 10.5], [-3.613, 5.364, 10.5], [-14.453, 1.788, 10.5], [-1.807, 3.576, 10.5], [-3.613, 1.788, 10.5], [-5.42, 0.0, 10.5], [-7.227, 5.364, 10.5], [-5.42, 3.576, 10.5], [-7.227, 1.788, 10.5], [-7.227, 3.576, 8.716], [-7.227, 0.0, 8.716], [-9.033, -1.788, 8.716], [-10.84, 3.576, 8.716], [-9.033, 1.788, 8.716], [-10.84, 0.0, 8.716], [-12.646, -1.788, 8.716], [0.0, 0.0, 8.716], [-1.807, 5.364, 8.716], [-12.646, 1.788, 8.716], [0.0, 3.576, 8.716], [-1.807, 1.788, 8.716], [-3.613, 0.0, 8.716], [-5.42, 5.364, 8.716], [-3.613, 3.576, 8.716], [-5.42, 1.788, 8.716], [-5.42, 3.576, 7.0], [-5.42, 0.0, 7.0], [-7.227, 5.364, 7.0], [-9.033, 3.576, 7.0], [-7.227, 1.788, 7.0], [-9.033, 0.0, 7.0], [-10.84, -1.788, 7.0], [-12.646, 3.576, 7.0], [-14.453, 1.788, 7.0], [-10.84, 1.788, 7.0], [-12.646, 0.0, 7.0], [-14.453, -1.788, 7.0], [-1.807, 0.0, 7.0], [-3.613, 5.364, 7.0], [-1.807, 3.576, 7.0], [-3.613, 1.788, 7.0]]}, "structure_after_dft": {"cell_A": [[0.0, 7.152, 0.0], [-14.453, -3.576, 0.0], [0.0, 0.0, 32.169]], "symbols": ["Bi", "Bi", "Se", "Se", "Se", "Bi", "Bi", "Se", "Se", "Se", "Bi", "Bi", "Se", "Se", "Se", "Bi", "Bi", "Se", "Se", "Se", "Bi", "Bi", "Se", "Se", "Se", "Bi", "Bi", "Se", "Se", "Se", "Bi", "Bi", "Se", "Se", "Se", "Cu", "Cu", "Cu", "Cu", "Cu", "Cu", "Cu", "Cu", "Cu", "Cu", "Cu", "Cu", "Cu", "Cu", "Cu", "Cu", "Cu", "Cu", "Cu", "Cu", "Cu", "Cu", "Cu", "Cu", "Cu", "Cu", "Cu", "Cu", "Cu", "Cu", "Cu", "Cu", "Cu", "Cu", "Cu", "Cu", "Cu", "Cu", "Cu", "Cu", "Cu", "Cu", "Cu", "Cu", "Cu", "Cu", "Cu", "Cu", "Cu", "Cu", "Cu", "Cu", "Cu", "Cu", "Cu", "Cu", "Cu", "Cu", "Cu", "Cu", "Cu", "Cu", "Cu", "Cu", "Cu", "Cu", "Cu", "Cu", "Cu", "Cu", "Cu", "Cu", "Cu", "Cu", "Cu", "Cu", "Cu", "Cu", "Cu", "Cu", "Cu", "Cu", "Cu", "Cu", "Cu", "Cu", "Cu", "Cu", "Cu", "Cu", "Cu", "Cu", "Cu", "Cu", "Cu", "Cu"], "positions_A": [[-23.113, 1.635, 23.417], [-20.944, 2.811, 19.74], [-22.982, 4.021, 21.36], [-23.204, 1.762, 18.119], [-21.182, 2.886, 25.057], [-18.991, 1.561, 23.742], [-16.687, 2.122, 19.474], [-18.896, 3.791, 21.63], [-18.916, 1.223, 17.884], [-17.009, 2.601, 25.354], [-20.969, 5.156, 23.443], [-18.89, 5.969, 19.54], [-21.063, 7.589, 21.308], [-21.521, 5.261, 17.474], [-19.054, 6.263, 25.211], [-14.8, 1.558, 23.749], [-12.953, 2.897, 19.686], [-14.892, 3.777, 21.816], [-14.612, 1.837, 17.448], [-12.491, 2.861, 25.157], [-16.878, 5.058, 23.794], [-15.863, 6.323, 19.825], [-16.824, 7.508, 22.179], [-17.272, 4.617, 17.671], [-14.773, 6.127, 25.291], [-10.761, 1.61, 23.439], [-8.752, 2.885, 19.549], [-10.794, 4.103, 21.341], [-10.878, 1.753, 17.665], [-8.6, 2.866, 24.914], [-12.852, 5.135, 23.535], [-10.969, 6.51, 19.604], [-12.926, 7.601, 21.624], [-13.015, 5.315, 18.156], [-10.66, 6.454, 24.973], [0.002, 0.042, 15.782], [0.026, 3.548, 15.792], [-1.786, 1.858, 15.735], [-3.654, -0.028, 15.737], [-1.848, 5.348, 15.727], [-3.621, 3.604, 15.807], [-5.369, 1.787, 15.76], [-7.239, -0.051, 15.774], [-9.046, -1.805, 15.77], [-5.447, 5.372, 15.756], [-7.217, 3.59, 15.795], [-9.021, 1.783, 15.83], [-10.836, -0.011, 15.782], [-12.618, -1.796, 15.806], [-10.834, 3.574, 15.776], [-12.637, 1.786, 15.787], [-12.646, 3.576, 14.019], [-12.646, 0.0, 14.019], [0.0, 1.788, 14.019], [-1.807, 0.0, 14.019], [0.0, 5.364, 14.019], [-1.807, 3.576, 14.019], [-3.613, 1.788, 14.019], [-5.42, 0.0, 14.019], [-7.227, -1.788, 14.019], [-3.613, 5.364, 14.019], [-5.42, 3.576, 14.019], [-7.227, 1.788, 14.019], [-9.033, 0.0, 14.019], [-10.84, -1.788, 14.019], [-9.033, 3.576, 14.019], [-10.84, 1.788, 14.019], [-10.84, 3.576, 12.252], [-10.84, 0.0, 12.252], [-12.646, -1.788, 12.252], [-14.453, 3.576, 12.252], [-12.646, 1.788, 12.252], [-14.453, 0.0, 12.252], [-1.807, 1.788, 12.252], [-3.613, 0.0, 12.252], [-5.42, 5.364, 12.252], [-1.807, 5.364, 12.252], [-3.613, 3.576, 12.252], [-5.42, 1.788, 12.252], [-7.227, 0.0, 12.252], [-9.033, -1.788, 12.252], [-7.227, 3.576, 12.252], [-9.033, 1.788, 12.252], [-9.033, 3.576, 10.491], [-9.033, 0.0, 10.491], [-10.84, -1.788, 10.491], [-12.646, 3.576, 10.491], [-10.84, 1.788, 10.491], [-12.646, 0.0, 10.491], [-14.453, -1.788, 10.491], [-1.807, 0.0, 10.491], [-3.613, 5.364, 10.491], [-14.453, 1.788, 10.491], [-1.807, 3.576, 10.491], [-3.613, 1.788, 10.491], [-5.42, 0.0, 10.491], [-7.227, 5.364, 10.491], [-5.42, 3.576, 10.491], [-7.227, 1.788, 10.491], [-7.227, 3.576, 8.723], [-7.227, 0.0, 8.723], [-9.033, -1.788, 8.723], [-10.84, 3.576, 8.723], [-9.033, 1.788, 8.723], [-10.84, 0.0, 8.723], [-12.646, -1.788, 8.723], [0.0, 0.0, 8.723], [-1.807, 5.364, 8.723], [-12.646, 1.788, 8.723], [0.0, 3.576, 8.723], [-1.807, 1.788, 8.723], [-3.613, 0.0, 8.723], [-5.42, 5.364, 8.723], [-3.613, 3.576, 8.723], [-5.42, 1.788, 8.723], [-5.42, 3.576, 7.012], [-5.42, 0.0, 7.012], [-7.227, 5.364, 7.012], [-9.033, 3.576, 7.012], [-7.227, 1.788, 7.012], [-9.033, 0.0, 7.012], [-10.84, -1.788, 7.012], [-12.646, 3.576, 7.012], [-14.453, 1.788, 7.012], [-10.84, 1.788, 7.012], [-12.646, 0.0, 7.012], [-14.453, -1.788, 7.012], [-1.807, 0.0, 7.012], [-3.613, 5.364, 7.012], [-1.807, 3.576, 7.012], [-3.613, 1.788, 7.012]]}}], "notes_on_the_results": {"notes": ["in the first cell, the atoms of the sheet's lowest plane lie from 1.61 to 2.34 Å over the contact's top plane, and the barriers are means over places that differ by up to 0.22 eV", "in the second cell, the atoms of the sheet's lowest plane lie from 1.67 to 2.38 Å over the contact's top plane, and the barriers are means over places that differ by up to 0.44 eV", "in the slab's own method the sheet's conduction edge lies at −0.29 eV from the Fermi level, so with 0.1 eV of smearing electrons enter that band and hold the Fermi level there; the electron barrier uses HSE06's edge with its spin–orbit shift, which lies at −0.51 eV from that one", "a negative electron barrier means that there is none, and its size is overstated, by up to 0.51 eV, since in the slab's own method, which has no spin–orbit coupling, that band begins to fill so much later", "a bond in the sheet has changed by over 10%, so the barriers only say where the free sheet's edges would lie"]}, "run_times": ["starting structure from the learned potential PET-MAD, 2 runs (115 to 131 atoms): 148 to 152 s each on 16 vCPUs (AMD EPYC).", "r²SCAN+rVV10 relaxation in our DFT code, 3 runs (115 to 131 atoms): 758 to 5,483 s each on 60 vCPUs (AMD EPYC, Intel Xeon).", "r²SCAN+rVV10 single point in our DFT code, 2 runs (115 to 131 atoms): 320 to 854 s each on 60 vCPUs (Intel Xeon).", "r²SCAN+rVV10 single points on the whole and its two parts in our DFT code, 2 runs (115 to 131 atoms): 307 to 425 s each on 60 vCPUs (AMD EPYC, Intel Xeon).", "single point in r²SCAN+rVV10, in our DFT code, 2 runs (80 to 96 atoms): 118 to 225 s each on 16 vCPUs (AMD EPYC, Intel Xeon).", "HSE06 run on the free sheet of Bi₂Se₃ for its spin–orbit shifts, without the coupling, started from r²SCAN, in our DFT code (5 atoms): 58 s on 16 vCPUs (Intel Xeon).", "HSE06 run on the free sheet of Bi₂Se₃ for its spin–orbit shifts, with the coupling, started from r²SCAN, in our DFT code (5 atoms): 725 s on 16 vCPUs (Intel Xeon)."]}